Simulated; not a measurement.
{"formula": "Sr2LaNbO6", "space_group": "P2_1/c", "property": "relaxed structure and formation energy", "method": {"name": "r²SCAN", "program": "dft", "known_error": "On oxides and halides in our tests, it missed measured formation enthalpies by 0.07 eV per atom and volumes by 1% on average. Its competing phases and elements may have used any of our builds. Put on one zero, their energies agreed within 0.13 meV per atom in nine of ten, but about one magnetic run in fifty ended in another state."}, "notes": ["A learned potential took the relaxation's first steps, and DFT finished it. No distortion of lower symmetry was looked for, except any that an order of spins or orbitals brings, so the crystal may be unstable against one.", "The hull is built from a list of measured and predicted phases of these elements, in the same method. Most of those were relaxed by a learned potential and then loosely by DFT, which in a few left the potential's cell as it was.", "In our tests the cohesive energies of 22 transition metals missed by 0.4 eV per atom on average, and a compound carries its elements' errors in proportion.", "A label such as O1 counts that element's sites, in the structure's order.", "In a wide-gap oxide of Ti, V, Nb, Ta, Mo or W, the gap in r²SCAN is typically 0 to 15% below the measured edge of absorption, by our tests."], "caution": "Some of these results are doubtful; see the notes after them.", "values": {"formation_energy_eV_per_atom": -3.292, "energy_above_hull_meV_per_atom": 16, "cohesive_energy_eV_per_atom": 6.39, "band_gap_eV": 3.73, "gap_is_direct": false, "least_direct_gap_eV": 3.9, "density_g_per_cm3": 5.55, "volume_Å3_per_atom": 15.06, "magnetic_order": "none", "dimensions_of_bonding": 3, "is_polar": false, "nearest_neighbours_Å": {"Nb–O": 2.0, "La–O": 2.38, "Sr–O": 2.5}, "neighbours": {"Sr": "8 O at 2.50 to 3.06 Å [1 more O at 3.51 Å]", "La": "6 O (2 at 2.38, 2 at 2.40 and 2 at 2.41 Å) [LaO₆ octahedron, angles 86 to 94°]", "Nb": "6 O (2 at 2.00, 2 at 2.01 and 2 at 2.02 Å) [NbO₆ octahedron]", "O1": "1 Nb at 2.01 Å, 1 La at 2.40 Å and 2 Sr at 2.50 and 2.59 Å", "O2": "1 Nb at 2.00 Å, 1 La at 2.38 Å and 3 Sr (1 at 2.51, 1 at 2.83 and 1 at 2.99 Å)", "O3": "1 Nb at 2.02 Å, 1 La at 2.41 Å and 3 Sr (1 at 2.52, 1 at 2.76 and 1 at 3.06 Å)"}, "shortest_distances_of_other_pairs_Å": {"Sr–La": 3.45, "Sr–Nb": 3.48}, "lowest_mixture_of_other_formulas": [{"formula": "Sr4Nb2O9", "space_group": "P6_3/m", "share_of_atoms": 0.75, "formation_energy_eV_per_atom": -3.182, "structure_is_from": "the Materials Project"}, {"formula": "La2O3", "space_group": "P-3m1", "share_of_atoms": 0.25, "formation_energy_eV_per_atom": -3.683, "structure_is_from": "the Materials Project"}], "energy_above_that_mixture_meV_per_atom": 16}, "structure": {"cell": {"a": 5.887, "b": 6.072, "c": 10.249, "beta": 124.71}, "sites": [["Sr", "4e", 0.2609, 0.0475, 0.7475], ["La", "2a", 0, 0, 0], ["Nb", "2d", 0.5, 0, 0.5], ["O", "4e", 0.1738, 0.042, 0.2749], ["O", "4e", 0.2743, 0.6825, 0.0484], ["O", "4e", 0.3832, 0.2281, 0.0606]], "relaxed_in": "r²SCAN", "before_relaxation": {"source": "a calculated one from the Alexandria database", "space_group": "P2_1/c", "cell": {"a": 5.933, "b": 6.126, "c": 10.338, "beta": 124.68}, "sites": [["Sr", "4e", 0.2606, 0.0472, 0.7469], ["La", "2a", 0, 0, 0], ["Nb", "2d", 0.5, 0, 0.5], ["O", "4e", 0.1715, 0.0425, 0.2733], ["O", "4e", 0.2728, 0.6844, 0.0485], ["O", "4e", 0.3816, 0.2268, 0.0611]]}}, "notes_on_the_results": {"notes": ["Through its 8 O, Sr shares faces with 1 La and 1 Nb, edges with 4 Sr, 2 La and 2 Nb, and corners with 6 Sr, 1 La and 1 Nb. Through its 6 O, La shares faces with 2 Sr, edges with 4 Sr, and corners with 2 Sr and 6 Nb. Through its 6 O, Nb shares faces with 2 Sr, edges with 4 Sr, and corners with 2 Sr and 6 La.", "The formation energy is relative to fcc Sr (ferromagnetic in r²SCAN, unlike the real metal; the moments lower that metal by about 8 meV per Sr atom), double hcp La, bcc Nb and O₂ molecules.", "Learned potentials relaxed some other structures of this formula and put them higher, and DFT didn't calculate them, so one may still be lower. The nearest are in space groups Pn-3 and Fm-3m, and are estimated to lie about 40 and 140 meV per atom higher.", "The relaxed crystal is itself among the listed phases, one built by analogy with a form of Sr₂YNbO₆.", "No moments survive from a start with parallel spins.", "The band gap is indirect, from the zone-boundary point k = (0.5, 0, 0) to Γ. The least direct gap lies at a point near k = (0.06, 0, −0.01). Here k is in the reciprocal axes of the conventional cell."]}, "run_times": {"relaxation_and_ground_state": ["The learned potential PET-MAD, first guess at the structure, which DFT may not use (20 atoms): 13 s on 4 vCPUs (AMD EPYC).", "r²SCAN single point (20 atoms, 36 k-points, spin-polarised): 20 s on 4 vCPUs (AMD EPYC).", "r²SCAN single point (20 atoms, 140 k-points): 14 s on 16 vCPUs (AMD EPYC).", "r²SCAN relaxation (20 atoms, 36 k-points, 5 steps): 10 s on 16 vCPUs (AMD EPYC).", "r²SCAN single point with band energies, 2 runs (20 atoms, 36 k-points): 14 s (bands at 97 k-points) and 23 s (bands at 50 k-points) on 16 vCPUs (AMD EPYC).", "r²SCAN single point with band energies (20 atoms, 36 k-points, bands at 20 k-points): 19 s on 4 vCPUs (AMD EPYC).", "Together these used 20 vCPU-minutes."]}}